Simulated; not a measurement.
{"formula": "C9H21O4P", "space_group": "P6_3", "property": "effective masses", "method": {"name": "r²SCAN+rVV10 without spin–orbit coupling or phonons, as the bare bands' conductivity masses, averaged over each edge's carriers at 300 K", "program": "The DFT code and BoltzTraP2 26.3.1"}, "notes": ["A carrier's mass is the harmonic mean over directions.", "The distance to the next band is the least at one k-point, among the states within 0.1 eV of the edge.", "Values are capped at 50 mₑ. A heavier mass is only rough, and the interpolation's noise can make it far too light.", "The remaining notes are on the crystal's structure and ground state.", "In a crystal of molecules, the gap in r²SCAN+rVV10 was typically 35 to 45% narrower than by G₀W₀ in our tests."], "structure": {"cell": {"a": 9.623, "c": 6.914}, "sites": [["C", "6c", 0.0347, 0.3938, 0], ["C", "6c", 0.0616, 0.7803, 0.5647], ["C", "6c", 0.212, 0.4679, 0.0525], ["H", "6c", 0.0153, 0.5388, 0.5695], ["H", "6c", 0.0247, 0.8539, 0.483], ["H", "6c", 0.0196, 0.3992, 0.8439], ["H", "6c", 0.038, 0.7895, 0.7185], ["H", "6c", 0.1326, 0.7381, -0.0009], ["H", "6c", 0.2263, 0.4741, 0.2102], ["H", "6c", 0.2192, 0.4823, 0.6025], ["P", "2b", "1/3", "2/3", 0.9566], ["O", "2b", "1/3", "2/3", 0.7355], ["O", "6c", 0.1546, 0.3828, 0.53]], "relaxed_in": "r²SCAN+rVV10", "starting_structure": "a measured one from the Crystallography Open Database"}, "values": {"electron_mass_mₑ": 6.8, "electron_masses_by_direction_mₑ": {"in the ab plane": "over 50", "along c": 2.4}, "electron_density_of_states_mass_mₑ": 8.0, "effective_density_of_conduction_states_at_300_K_per_cm3": 5.7e+20, "conduction_bottom_at": "K", "distance_to_the_next_conduction_band_eV": 0.27, "hole_mass_mₑ": 5.0, "hole_masses_by_direction_mₑ": {"in the ab plane": 30, "along c": 1.9}, "hole_density_of_states_mass_mₑ": 10, "effective_density_of_valence_states_at_300_K_per_cm3": 8.1e+20, "valence_top_at": "A", "distance_to_the_next_valence_band_eV": 0.0}, "ground_state": {"method": "r²SCAN+rVV10", "program": "dft", "energy_above_hull_meV_per_atom": 126, "magnetic_order": "none"}, "notes_on_the_results": {"notes": ["Electrons, whose edge lies at K: 80 mₑ in the ab plane and 2.41 along c, with a harmonic mean of 6.82. Their density-of-states mass, with all bands and valleys, is 8.05 mₑ. At the edge's own wavevector, the next band lies 0.28 eV higher. Among the states within 0.1 eV of the edge, that vertical distance falls to about 0.27 eV.", "Two bands meet at the valence top, to within 5 meV.", "The remaining notes are on the crystal's structure and ground state.", "Its volume ends 6% smaller than in the measured structure from which it began. The calculation leaves out thermal and zero-point expansion."], "on_the_method": {"known_error": "We have no test on crystals of molecules or on bands as narrow as its electrons' and holes', whose masses depend strongly on the functional, and whose real carriers often hop as small polarons."}}, "run_times": {"this_property": ["r²SCAN+rVV10 single point with band energies, 6 runs (70 atoms, 36 k-points): from 10 s (bands at 1 k-point) to 1.7 min (bands at 320 k-points) on 16 vCPUs (AMD EPYC), summing to 5.5 min.", "BoltzTraP2, band interpolation and Boltzmann transport (70 atoms, 9 bands, 244 irreducible k-points): 3 s on 4 vCPUs (Intel Xeon).", "Together these used 87 vCPU-minutes."]}}